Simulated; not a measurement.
{"material": "PdGa on GaN(10-10)", "family": "contacts to nitride semiconductors", "design": {"semiconductor": "GaN", "face": "(10-10)", "contact": "PdGa"}, "name": "PdGa on GaN(10-10)", "semiconductor": "GaN", "semiconductor_face": "(10-10)", "contact": "PdGa", "contact_structure": "relaxed from COD 8103055", "contact_space_group": "P2_13", "spin": "none, so any magnetic order is left out", "terminating_element": null, "segregated_element": null, "method": "Periodic cells of alternating semiconductor and contact, each with two interfaces and its own orientation of the contact, which takes the strain. The learned potential PET-MAD chose each cell's endings and arrangement. Our DFT code then relaxed all but the semiconductor's middle in r²SCAN (PAW, 480 eV). A barrier joins r²SCAN's Fermi level to the bulk's HSE06 band edges through the electrostatic potential in that middle, with spin–orbit coupling in the valence edge. It and the interface energy are means of the cell's two interfaces. The interface energy is against the bulk semiconductor and the strained contact, whose strain energy is the learned potential's, at the chemical potentials given, which are in the middle of any range that is left free, and against the pure element for any added atoms. That with no reservoir has each cell at the potentials that favour it least, of those that the two crystals allow. A relaxation has settled once its forces are under 0.12 eV/Å and the next step promises under 0.03 eV, or once they are under 0.35 eV/Å and two steps have gained under 0.03 eV.", "check_against_measurements": {"summary": "This method failed its comparison with measurements on such contacts. Against published electron barriers of 13 contacts on GaN and AlN, it was 1.16 eV off (root mean square), though studies of n-type and p-type layers differ by more than that among themselves. Within one study, the difference between two contacts was 1.00 eV off, which is worse than the 0.42 eV of predicting none. AlGaN₂, BN, most compounds and interface energies are unchecked. That comparison came before the search was made to favour stoichiometric faces, and a rerun of most of its cases was still worse than predicting none. The calculated gaps of GaN and AlN are 3.15 and 5.61 eV, against a measured 3.43 (Liu et al., MRS Proceedings) and 6.02 (Physical Review B 82, 075208, 2010). So these values are this method's, and aren't known to be a real contact's.", "properties": {}}, "notes": ["every interface is clean and at 0 K; the search lets the outer 3 to 4 Å of each crystal mix, which for a reactive metal can take up most or all of the contact, as that may be only 11 Å thick", "the search is short and can miss the lowest arrangement, and the barriers have no image lowering or band bending", "the k-mesh is shifted to leave out the zone's centre, so states at a band's very edge aren't sampled; a negative barrier means that the Fermi level lies in the band, and its size is rough", "VASP supplied the band edges' small steps from the k-mesh to the true extrema, and the spin–orbit shift", "in choosing the cells, any more or less N than a stoichiometric face has was priced at whichever end of the semiconductor's range of chemical potentials favours it least"], "electron_barrier_eV": 1.32, "hole_barrier_eV": 1.83, "hse06_band_gap_eV": 3.15, "interface_energy_J_per_m2": 1.64, "interface_energy_with_no_reservoir_J_per_m2": 1.64, "values_are": "means over the cells", "cells_without_a_result": 0, "barrier_standard_error_eV": 0.19, "barrier_standard_error_is": "from the 0.27 eV by which such a contact's cells usually scatter", "chemical_potentials_against_the_elements_eV": {"Ga": -0.65, "N": -0.65, "Pd": -0.67}, "cells": [{"contact_face": "(100)", "contact_strains_percent": [5.9, -2.5], "area_angstrom2": 49.7, "formula": "Ga72N48Pd24", "electron_barrier_eV": 1.5, "hole_barrier_eV": 1.65, "interface_energy_J_per_m2": 1.51, "k_mesh": [6, 4, 1], "largest_force_eV_per_angstrom": 0.1, "relaxation_settled": true, "thickest_mixed_layer_angstrom": 0.0, "contact_atoms": 48, "contact_atoms_over_3.6_angstrom_from_the_semiconductors": 32, "structure_from_the_learned_potential": {"lattice_angstrom": [[0.0, 5.194, 0.0], [-9.565, 0.0, 0.0], [-4.005, 0.001, 36.839]], "species": ["Ga", "Ga", "Pd", "Pd", "Ga", "Ga", "Pd", "Pd", "Pd", "Pd", "Ga", "Ga", "Ga", "Ga", "N", "N", "Ga", "N", "N", "Ga", "N", "N", "Ga", "Ga", "Ga", "N", "Ga", "Ga", "N", "N", "N", "N", "N", "Ga", "Ga", "Ga", "Ga", "N", "Ga", "N", "Ga", "N", "Ga", "N", "Ga", "N", "Ga", "N", "Ga", "N", "Ga", "N", "Ga", "N", "Ga", "N", "Ga", "N", "Ga", "N", "Ga", "N", "Ga", "N", "Ga", "N", "Ga", "N", "Ga", "N", "Ga", "N", "Ga", "N", "Ga", "N", "Ga", "N", "Ga", "N", "Ga", "N", "Ga", "N", "Ga", "Ga", "Ga", "N", "N", "N", "N", "N", "Ga", "Ga", "N", "Ga", "Ga", "Ga", "N", "N", "Ga", "N", "N", "Ga", "N", "N", "Ga", "Ga", "Ga", "Ga", "Pd", "Pd", "Pd", "Pd", "Ga", "Ga", "Pd", "Pd", "Ga", "Ga", "Ga", "Ga", "Pd", "Pd", "Pd", "Pd", "Ga", "Ga", "Ga", "Ga", "Pd", "Pd", "Pd", "Pd", "Ga", "Ga", "Ga", "Ga", "Pd", "Pd", "Pd", "Pd", "Ga", "Ga"], "cartesian_positions_angstrom": [[-4.129, 1.807, -14.472], [-8.818, 1.802, -14.321], [-1.671, 2.852, -14.362], [-6.468, 2.934, -14.258], [-3.17, 4.347, -12.885], [-7.916, 4.528, -12.739], [-0.724, 0.206, -12.737], [-5.508, 0.236, -12.735], [-3.112, 1.62, -12.201], [-7.96, 1.95, -11.933], [-5.372, 2.768, -11.924], [-0.864, 2.804, -11.909], [-1.561, 5.201, -10.197], [-4.814, 5.208, -10.196], [-1.532, 3.239, -10.101], [-4.844, 3.248, -10.088], [-7.979, 5.186, -10.061], [-7.97, 3.239, -10.038], [-3.187, 0.626, -9.277], [-3.186, 2.589, -9.273], [-6.37, 0.645, -9.182], [-0.014, 0.638, -9.173], [-6.402, 2.597, -9.13], [-9.538, 2.59, -9.126], [-3.188, 5.184, -7.395], [-3.188, 3.223, -7.412], [-6.368, 5.188, -7.332], [-0.011, 5.185, -7.327], [-0.001, 3.234, -7.309], [-6.378, 3.237, -7.31], [-4.765, 0.638, -6.45], [-1.614, 0.637, -6.446], [-7.972, 0.637, -6.432], [-4.765, 2.594, -6.44], [-1.612, 2.593, -6.438], [-7.971, 2.592, -6.404], [-4.778, 0.001, -4.598], [-4.778, 3.238, -4.604], [-1.598, 0.0, -4.596], [-1.6, 3.238, -4.603], [-7.971, -0.0, -4.587], [-7.971, 3.242, -4.582], [-6.377, 2.599, -3.682], [-6.377, 0.642, -3.682], [-3.188, 2.599, -3.682], [-3.188, 0.642, -3.682], [0.0, 2.599, -3.682], [0.0, 0.642, -3.682], [-3.188, 0.002, -1.841], [-3.188, 3.239, -1.841], [0.0, 0.002, -1.841], [0.0, 3.239, -1.841], [-6.377, 0.002, -1.841], [-6.377, 3.239, -1.841], [-4.783, 2.599, -0.92], [-4.783, 0.642, -0.92], [-1.594, 2.599, -0.92], [-1.594, 0.642, -0.92], [-7.971, 2.599, -0.92], [-7.971, 0.642, -0.92], [-1.594, 0.002, 0.92], [-1.594, 3.239, 0.92], [-7.971, 0.002, 0.92], [-7.971, 3.239, 0.92], [-4.783, 0.002, 0.92], [-4.783, 3.239, 0.92], [-3.188, 2.599, 1.841], [-3.188, 0.642, 1.841], [0.0, 2.599, 1.841], [0.0, 0.642, 1.841], [-6.377, 2.599, 1.841], [-6.377, 0.642, 1.841], [0.0, 0.002, 3.682], [0.0, 3.239, 3.682], [-6.377, 0.002, 3.682], [-6.377, 3.239, 3.682], [-3.188, 0.002, 3.682], [-3.188, 3.239, 3.682], [-1.598, 2.6, 4.599], [-1.6, 0.643, 4.604], [-7.971, 2.599, 4.587], [-7.972, 0.647, 4.581], [-4.778, 2.6, 4.597], [-4.778, 0.643, 4.602], [-7.972, 5.195, 6.405], [-4.765, 5.196, 6.438], [-1.611, 5.198, 6.44], [-7.971, 3.241, 6.433], [-4.763, 3.241, 6.445], [-1.612, 3.242, 6.45], [-6.377, 0.646, 7.309], [0.0, 0.648, 7.312], [-6.365, 2.597, 7.327], [-0.008, 2.6, 7.333], [-3.19, 0.635, 7.412], [-3.189, 2.597, 7.395], [-6.404, 5.2, 9.126], [-9.538, 5.207, 9.132], [-6.362, 3.248, 9.172], [-0.006, 3.255, 9.184], [-3.191, 5.2, 9.273], [-3.19, 3.237, 9.278], [-7.971, 0.657, 10.039], [-7.961, 2.605, 10.062], [-1.533, 0.667, 10.089], [-4.845, 0.656, 10.102], [-1.562, 2.628, 10.197], [-4.816, 2.618, 10.198], [-5.513, 0.216, 11.909], [-1.015, 0.185, 11.926], [-7.989, 4.554, 11.934], [-3.268, 4.213, 12.195], [-0.873, 2.841, 12.739], [-5.661, 2.816, 12.738], [-8.03, 1.942, 12.739], [-3.211, 1.755, 12.89], [-9.475, 0.343, 14.254], [-4.705, 0.26, 14.359], [-7.126, 4.404, 14.32], [-2.252, 4.407, 14.47], [-4.736, 2.829, 15.217], [-9.499, 2.825, 15.217], [-7.067, 1.788, 15.245], [-2.288, 1.816, 15.326], [-8.088, 4.41, 16.692], [-3.309, 4.398, 16.76], [-5.665, 0.245, 16.783], [-0.863, 0.241, 16.768], [-8.055, 1.882, 17.614], [-3.268, 1.879, 17.68], [-5.7, 2.902, 17.694], [-0.915, 2.915, 17.719], [-4.685, 0.307, 19.144], [-9.47, 0.319, 19.12], [-7.117, 4.474, 19.159], [-2.329, 4.479, 19.224], [-4.722, 2.844, 20.056], [-9.524, 2.84, 20.072], [-7.077, 1.8, 20.077], [-2.298, 1.812, 20.146], [-8.097, 4.413, 21.514], [-3.32, 4.386, 21.594], [-5.652, 0.233, 21.626], [-0.888, 0.227, 21.625]]}, "structure_relaxed_in_r2scan": {"lattice_angstrom": [[0.0, 5.194, 0.0], [-9.565, 0.0, 0.0], [-3.98, 0.043, 36.853]], "species": ["Ga", "Ga", "Pd", "Pd", "Ga", "Ga", "Pd", "Pd", "Pd", "Pd", "Ga", "Ga", "Ga", "Ga", "N", "N", "Ga", "N", "N", "Ga", "N", "N", "Ga", "Ga", "Ga", "N", "Ga", "Ga", "N", "N", "N", "N", "N", "Ga", "Ga", "Ga", "Ga", "N", "Ga", "N", "Ga", "N", "Ga", "N", "Ga", "N", "Ga", "N", "Ga", "N", "Ga", "N", "Ga", "N", "Ga", "N", "Ga", "N", "Ga", "N", "Ga", "N", "Ga", "N", "Ga", "N", "Ga", "N", "Ga", "N", "Ga", "N", "Ga", "N", "Ga", "N", "Ga", "N", "Ga", "N", "Ga", "N", "Ga", "N", "Ga", "Ga", "Ga", "N", "N", "N", "N", "N", "Ga", "Ga", "N", "Ga", "Ga", "Ga", "N", "N", "Ga", "N", "N", "Ga", "N", "N", "Ga", "Ga", "Ga", "Ga", "Pd", "Pd", "Pd", "Pd", "Ga", "Ga", "Pd", "Pd", "Ga", "Ga", "Ga", "Ga", "Pd", "Pd", "Pd", "Pd", "Ga", "Ga", "Ga", "Ga", "Pd", "Pd", "Pd", "Pd", "Ga", "Ga", "Ga", "Ga", "Pd", "Pd", "Pd", "Pd", "Ga", "Ga"], "cartesian_positions_angstrom": [[-4.131, 1.802, -14.444], [-8.847, 1.793, -14.328], [-1.728, 2.847, -14.325], [-6.496, 2.941, -14.202], [-3.191, 4.335, -12.901], [-7.941, 4.572, -12.776], [-0.737, 0.231, -12.774], [-5.517, 0.234, -12.777], [-3.142, 1.523, -12.13], [-7.984, 1.939, -11.924], [-5.376, 2.76, -11.917], [-0.928, 2.762, -11.899], [-1.548, 5.221, -10.213], [-4.798, 5.226, -10.215], [-1.519, 3.263, -10.079], [-4.837, 3.264, -10.09], [-7.971, 5.198, -10.086], [-7.962, 3.253, -10.038], [-3.177, 0.64, -9.262], [-3.179, 2.602, -9.274], [-6.358, 0.654, -9.186], [-0.004, 0.655, -9.169], [-6.399, 2.608, -9.136], [-9.524, 2.607, -9.127], [-3.183, 5.191, -7.4], [-3.185, 3.233, -7.405], [-6.364, 5.193, -7.348], [-0.005, 5.192, -7.339], [0.004, 3.244, -7.297], [-6.372, 3.243, -7.305], [-4.763, 0.641, -6.448], [-1.608, 0.641, -6.443], [-7.965, 0.642, -6.432], [-4.762, 2.598, -6.444], [-1.608, 2.597, -6.442], [-7.966, 2.597, -6.407], [-4.778, 0.001, -4.606], [-4.777, 3.238, -4.6], [-1.598, 0.0, -4.603], [-1.6, 3.238, -4.599], [-7.97, 0.0, -4.595], [-7.97, 3.242, -4.577], [-6.377, 2.599, -3.682], [-6.377, 0.642, -3.682], [-3.188, 2.599, -3.682], [-3.188, 0.642, -3.682], [0.0, 2.599, -3.682], [0.0, 0.642, -3.682], [-3.188, 0.002, -1.841], [-3.188, 3.239, -1.841], [0.0, 0.002, -1.841], [0.0, 3.239, -1.841], [-6.377, 0.002, -1.841], [-6.377, 3.239, -1.841], [-4.783, 2.599, -0.92], [-4.783, 0.642, -0.92], [-1.594, 2.599, -0.92], [-1.594, 0.642, -0.92], [-7.971, 2.599, -0.92], [-7.971, 0.642, -0.92], [-1.594, 0.002, 0.92], [-1.594, 3.239, 0.92], [-7.971, 0.002, 0.92], [-7.971, 3.239, 0.92], [-4.783, 0.002, 0.92], [-4.783, 3.239, 0.92], [-3.188, 2.599, 1.841], [-3.188, 0.642, 1.841], [0.0, 2.599, 1.841], [0.0, 0.642, 1.841], [-6.377, 2.599, 1.841], [-6.377, 0.642, 1.841], [0.0, 0.002, 3.682], [0.0, 3.239, 3.682], [-6.377, 0.002, 3.682], [-6.377, 3.239, 3.682], [-3.188, 0.002, 3.682], [-3.188, 3.239, 3.682], [-1.599, 2.599, 4.606], [-1.6, 0.643, 4.599], [-7.972, 2.599, 4.596], [-7.972, 0.646, 4.576], [-4.778, 2.599, 4.603], [-4.777, 0.643, 4.598], [-7.976, 5.198, 6.407], [-4.769, 5.198, 6.442], [-1.614, 5.199, 6.444], [-7.976, 3.244, 6.432], [-4.769, 3.242, 6.442], [-1.614, 3.242, 6.448], [-6.381, 0.653, 7.296], [-0.004, 0.652, 7.304], [-6.371, 2.601, 7.339], [-0.012, 2.601, 7.348], [-3.192, 0.642, 7.404], [-3.194, 2.599, 7.399], [-6.418, 5.212, 9.126], [-9.543, 5.213, 9.136], [-6.372, 3.26, 9.168], [-0.018, 3.259, 9.185], [-3.198, 5.206, 9.272], [-3.199, 3.245, 9.26], [-7.979, 0.666, 10.036], [-7.97, 2.61, 10.085], [-1.54, 0.676, 10.086], [-4.858, 0.675, 10.079], [-1.578, 2.638, 10.213], [-4.828, 2.634, 10.213], [-5.459, 0.181, 11.898], [-1.011, 0.177, 11.916], [-7.966, 4.551, 11.924], [-3.248, 4.139, 12.131], [-0.872, 2.849, 12.773], [-5.651, 2.844, 12.77], [-8.014, 1.994, 12.776], [-3.196, 1.754, 12.895], [-9.458, 0.366, 14.199], [-4.664, 0.276, 14.323], [-7.106, 4.412, 14.328], [-2.257, 4.424, 14.442], [-4.726, 2.803, 15.241], [-9.509, 2.827, 15.23], [-7.048, 1.759, 15.265], [-2.259, 1.78, 15.345], [-8.083, 4.365, 16.668], [-3.307, 4.362, 16.73], [-5.64, 0.223, 16.771], [-0.828, 0.222, 16.754], [-8.038, 1.88, 17.622], [-3.248, 1.868, 17.684], [-5.698, 2.915, 17.721], [-0.929, 2.941, 17.747], [-4.678, 0.322, 19.128], [-9.447, 0.346, 19.103], [-7.127, 4.467, 19.163], [-2.338, 4.48, 19.225], [-4.735, 2.826, 20.079], [-9.546, 2.825, 20.095], [-7.068, 1.769, 20.118], [-2.292, 1.773, 20.182], [-8.113, 4.389, 21.502], [-3.325, 4.368, 21.584], [-5.646, 0.219, 21.609], [-0.863, 0.241, 21.619]]}}, {"contact_face": "(100)", "contact_strains_percent": [5.9, -2.5], "area_angstrom2": 49.7, "formula": "Ga72N48Pd24", "electron_barrier_eV": 1.13, "hole_barrier_eV": 2.02, "interface_energy_J_per_m2": 1.78, "k_mesh": [6, 4, 1], "largest_force_eV_per_angstrom": 0.08, "relaxation_settled": true, "thickest_mixed_layer_angstrom": 0.0, "contact_atoms": 48, "contact_atoms_over_3.6_angstrom_from_the_semiconductors": 32, "structure_from_the_learned_potential": {"lattice_angstrom": [[0.0, 5.194, 0.0], [-9.565, 0.0, 0.0], [-0.773, 1.996, 37.069]], "species": ["Ga", "Ga", "Pd", "Pd", "Pd", "Ga", "Ga", "Pd", "Pd", "Pd", "Ga", "Ga", "Ga", "N", "N", "N", "Ga", "Ga", "Ga", "N", "N", "Ga", "N", "Ga", "N", "Ga", "Ga", "N", "Ga", "N", "N", "N", "N", "Ga", "Ga", "Ga", "Ga", "N", "Ga", "N", "Ga", "N", "Ga", "N", "Ga", "N", "Ga", "N", "Ga", "N", "Ga", "N", "Ga", "N", "Ga", "N", "Ga", "N", "Ga", "N", "Ga", "N", "Ga", "N", "Ga", "N", "Ga", "N", "Ga", "N", "Ga", "N", "Ga", "N", "Ga", "N", "Ga", "N", "Ga", "N", "Ga", "N", "Ga", "N", "Ga", "Ga", "Ga", "N", "N", "N", "N", "Ga", "N", "Ga", "Ga", "N", "Ga", "N", "Ga", "N", "N", "Ga", "Ga", "N", "Ga", "N", "Ga", "N", "Ga", "Ga", "Pd", "Pd", "Pd", "Ga", "Ga", "Pd", "Pd", "Pd", "Ga", "Ga", "Ga", "Ga", "Pd", "Pd", "Pd", "Pd", "Ga", "Ga", "Ga", "Ga", "Pd", "Pd", "Pd", "Pd", "Ga", "Ga", "Ga", "Ga", "Pd", "Pd", "Pd", "Pd", "Ga", "Ga"], "cartesian_positions_angstrom": [[-4.92, 1.442, -14.737], [-0.181, 1.409, -14.458], [-3.881, 3.84, -14.43], [-8.775, 3.889, -14.339], [-6.362, 2.872, -13.22], [-7.252, 0.323, -12.894], [-2.421, 0.393, -12.854], [-1.586, 3.034, -12.484], [-4.846, 0.334, -12.487], [-0.061, 0.443, -12.12], [-8.568, 2.816, -11.952], [-4.236, 2.812, -11.942], [-8.005, 5.195, -10.109], [-8.016, 3.247, -10.114], [-1.602, 3.235, -10.135], [-4.725, 3.247, -10.08], [-1.577, 5.146, -10.047], [-4.772, 5.198, -10.072], [-6.378, 2.596, -9.278], [-6.398, 0.643, -9.226], [-3.17, 0.646, -9.186], [-0.041, 2.6, -9.18], [-9.568, 0.652, -9.142], [-3.141, 2.595, -9.171], [-6.379, 3.228, -7.411], [-6.387, 5.184, -7.36], [-3.183, 5.185, -7.33], [-0.007, 3.234, -7.341], [-9.564, 5.181, -7.304], [-3.179, 3.234, -7.339], [-4.791, 0.637, -6.454], [-7.963, 0.64, -6.434], [-1.597, 0.638, -6.422], [-4.793, 2.598, -6.451], [-7.961, 2.597, -6.448], [-1.593, 2.593, -6.414], [-4.785, 0.001, -4.6], [-4.786, 3.236, -4.612], [-1.595, -0.002, -4.581], [-1.594, 3.239, -4.59], [-7.968, -0.001, -4.59], [-7.969, 3.237, -4.608], [-6.377, 2.599, -3.682], [-6.377, 0.642, -3.682], [-3.188, 2.599, -3.682], [-3.188, 0.642, -3.682], [0.0, 2.599, -3.682], [0.0, 0.642, -3.682], [-3.188, 0.002, -1.841], [-3.188, 3.239, -1.841], [0.0, 0.002, -1.841], [0.0, 3.239, -1.841], [-6.377, 0.002, -1.841], [-6.377, 3.239, -1.841], [-4.783, 2.599, -0.92], [-4.783, 0.642, -0.92], [-1.594, 2.599, -0.92], [-1.594, 0.642, -0.92], [-7.971, 2.599, -0.92], [-7.971, 0.642, -0.92], [-1.594, 0.002, 0.92], [-1.594, 3.239, 0.92], [-7.971, 0.002, 0.92], [-7.971, 3.239, 0.92], [-4.783, 0.002, 0.92], [-4.783, 3.239, 0.92], [-3.188, 2.599, 1.841], [-3.188, 0.642, 1.841], [0.0, 2.599, 1.841], [0.0, 0.642, 1.841], [-6.377, 2.599, 1.841], [-6.377, 0.642, 1.841], [0.0, 0.002, 3.682], [0.0, 3.239, 3.682], [-6.377, 0.002, 3.682], [-6.377, 3.239, 3.682], [-3.188, 0.002, 3.682], [-3.188, 3.239, 3.682], [-1.591, 2.598, 4.59], [-1.593, 0.642, 4.608], [-7.972, 2.6, 4.6], [-7.974, 0.641, 4.611], [-4.783, 2.597, 4.582], [-4.782, 0.644, 4.59], [-4.781, 5.196, 6.415], [-1.586, 5.202, 6.448], [-7.979, 5.201, 6.452], [-4.784, 3.242, 6.42], [-1.587, 3.246, 6.434], [-7.976, 3.241, 6.453], [-6.365, 0.642, 7.34], [-3.188, 2.596, 7.306], [-3.196, 0.648, 7.344], [-6.368, 2.594, 7.331], [-0.008, 2.598, 7.354], [-0.003, 0.642, 7.408], [-6.325, 5.195, 9.174], [-3.195, 3.272, 9.145], [-3.234, 5.215, 9.186], [-6.351, 3.25, 9.184], [-0.018, 3.259, 9.218], [-0.001, 5.21, 9.275], [-7.959, 2.616, 10.062], [-7.911, 0.662, 10.056], [-4.762, 2.557, 10.062], [-1.637, 0.675, 10.102], [-1.627, 2.63, 10.092], [-4.794, 0.649, 10.142], [-7.419, 0.53, 11.951], [-2.215, 0.517, 11.964], [-3.25, 3.178, 12.092], [-8.041, 3.214, 12.429], [-4.769, 0.548, 12.537], [-5.614, 3.188, 12.82], [-0.876, 3.132, 12.871], [-9.546, 0.625, 13.22], [-2.362, 4.798, 14.367], [-7.06, 4.853, 14.45], [-3.31, 2.117, 14.4], [-8.07, 2.099, 14.66], [-4.73, 4.897, 15.221], [-9.616, 4.756, 15.458], [-5.675, 2.227, 15.363], [-0.981, 2.228, 15.432], [-3.337, 3.315, 16.763], [-8.093, 3.309, 16.874], [-2.366, 0.593, 16.843], [-7.126, 0.623, 16.883], [-5.638, 3.246, 17.754], [-0.913, 3.186, 17.83], [-4.704, 0.696, 17.783], [-9.501, 0.701, 17.843], [-2.315, 4.806, 19.239], [-7.098, 4.798, 19.238], [-3.254, 2.272, 19.235], [-8.086, 2.296, 19.271], [-4.717, 4.914, 20.169], [-9.55, 4.907, 20.228], [-5.702, 2.176, 20.161], [-0.963, 2.179, 20.288], [-3.307, 3.265, 21.636], [-8.169, 3.274, 21.633], [-2.34, 0.604, 21.854], [-7.225, 0.762, 21.629]]}, "structure_relaxed_in_r2scan": {"lattice_angstrom": [[0.0, 5.194, 0.0], [-9.565, 0.0, 0.0], [-0.771, 2.04, 37.057]], "species": ["Ga", "Ga", "Pd", "Pd", "Pd", "Ga", "Ga", "Pd", "Pd", "Pd", "Ga", "Ga", "Ga", "N", "N", "N", "Ga", "Ga", "Ga", "N", "N", "Ga", "N", "Ga", "N", "Ga", "Ga", "N", "Ga", "N", "N", "N", "N", "Ga", "Ga", "Ga", "Ga", "N", "Ga", "N", "Ga", "N", "Ga", "N", "Ga", "N", "Ga", "N", "Ga", "N", "Ga", "N", "Ga", "N", "Ga", "N", "Ga", "N", "Ga", "N", "Ga", "N", "Ga", "N", "Ga", "N", "Ga", "N", "Ga", "N", "Ga", "N", "Ga", "N", "Ga", "N", "Ga", "N", "Ga", "N", "Ga", "N", "Ga", "N", "Ga", "Ga", "Ga", "N", "N", "N", "N", "Ga", "N", "Ga", "Ga", "N", "Ga", "N", "Ga", "N", "N", "Ga", "Ga", "N", "Ga", "N", "Ga", "N", "Ga", "Ga", "Pd", "Pd", "Pd", "Ga", "Ga", "Pd", "Pd", "Pd", "Ga", "Ga", "Ga", "Ga", "Pd", "Pd", "Pd", "Pd", "Ga", "Ga", "Ga", "Ga", "Pd", "Pd", "Pd", "Pd", "Ga", "Ga", "Ga", "Ga", "Pd", "Pd", "Pd", "Pd", "Ga", "Ga"], "cartesian_positions_angstrom": [[-4.961, 1.483, -14.787], [-0.218, 1.426, -14.479], [-3.87, 3.854, -14.394], [-8.788, 3.888, -14.32], [-6.379, 2.856, -13.212], [-7.222, 0.277, -12.884], [-2.38, 0.38, -12.887], [-1.579, 3.0, -12.435], [-4.816, 0.397, -12.51], [-0.028, 0.41, -12.157], [-8.577, 2.792, -11.941], [-4.258, 2.865, -11.948], [-8.015, 5.21, -10.128], [-8.022, 3.256, -10.104], [-1.595, 3.258, -10.083], [-4.724, 3.261, -10.069], [-1.565, 5.163, -10.075], [-4.771, 5.204, -10.086], [-6.379, 2.602, -9.282], [-6.398, 0.649, -9.234], [-3.164, 0.656, -9.198], [-0.035, 2.61, -9.164], [-9.57, 0.664, -9.127], [-3.145, 2.604, -9.17], [-6.38, 3.233, -7.408], [-6.386, 5.188, -7.375], [-3.181, 5.19, -7.345], [-0.004, 3.241, -7.322], [-9.566, 5.187, -7.307], [-3.18, 3.24, -7.328], [-4.79, 0.64, -6.458], [-7.959, 0.642, -6.433], [-1.6, 0.644, -6.419], [-4.794, 2.6, -6.455], [-7.958, 2.597, -6.446], [-1.595, 2.596, -6.412], [-4.785, 0.001, -4.605], [-4.786, 3.237, -4.61], [-1.596, -0.001, -4.584], [-1.594, 3.241, -4.584], [-7.967, -0.001, -4.593], [-7.968, 3.237, -4.604], [-6.377, 2.599, -3.682], [-6.377, 0.642, -3.682], [-3.188, 2.599, -3.682], [-3.188, 0.642, -3.682], [0.0, 2.599, -3.682], [0.0, 0.642, -3.682], [-3.188, 0.002, -1.841], [-3.188, 3.239, -1.841], [0.0, 0.002, -1.841], [0.0, 3.239, -1.841], [-6.377, 0.002, -1.841], [-6.377, 3.239, -1.841], [-4.783, 2.599, -0.92], [-4.783, 0.642, -0.92], [-1.594, 2.599, -0.92], [-1.594, 0.642, -0.92], [-7.971, 2.599, -0.92], [-7.971, 0.642, -0.92], [-1.594, 0.002, 0.92], [-1.594, 3.239, 0.92], [-7.971, 0.002, 0.92], [-7.971, 3.239, 0.92], [-4.783, 0.002, 0.92], [-4.783, 3.239, 0.92], [-3.188, 2.599, 1.841], [-3.188, 0.642, 1.841], [0.0, 2.599, 1.841], [0.0, 0.642, 1.841], [-6.377, 2.599, 1.841], [-6.377, 0.642, 1.841], [0.0, 0.002, 3.682], [0.0, 3.239, 3.682], [-6.377, 0.002, 3.682], [-6.377, 3.239, 3.682], [-3.188, 0.002, 3.682], [-3.188, 3.239, 3.682], [-1.591, 2.596, 4.594], [-1.591, 0.64, 4.605], [-7.972, 2.597, 4.605], [-7.974, 0.639, 4.609], [-4.783, 2.595, 4.585], [-4.782, 0.644, 4.583], [-4.779, 5.192, 6.412], [-1.581, 5.194, 6.448], [-7.978, 5.194, 6.454], [-4.782, 3.239, 6.42], [-1.582, 3.238, 6.436], [-7.974, 3.234, 6.457], [-6.364, 0.637, 7.327], [-3.186, 2.589, 7.316], [-3.191, 0.643, 7.326], [-6.363, 2.586, 7.343], [-0.004, 2.589, 7.37], [-0.001, 0.634, 7.405], [-6.324, 5.185, 9.168], [-3.189, 3.263, 9.143], [-3.223, 5.206, 9.17], [-6.34, 3.242, 9.193], [-0.01, 3.246, 9.23], [0.003, 5.196, 9.277], [-7.948, 2.598, 10.073], [-7.903, 0.65, 10.05], [-4.75, 2.555, 10.094], [-1.638, 0.664, 10.09], [-1.623, 2.622, 10.121], [-4.784, 0.65, 10.092], [-7.446, 0.499, 11.955], [-2.194, 0.514, 11.961], [-3.221, 3.189, 12.116], [-8.005, 3.157, 12.46], [-4.736, 0.608, 12.491], [-5.571, 3.256, 12.832], [-0.849, 3.161, 12.869], [-9.546, 0.66, 13.223], [-2.354, 4.786, 14.344], [-7.059, 4.837, 14.428], [-3.328, 2.1, 14.414], [-8.105, 2.076, 14.722], [-4.734, 4.891, 15.197], [-9.629, 4.75, 15.453], [-5.703, 2.182, 15.357], [-1.01, 2.2, 15.439], [-3.371, 3.337, 16.741], [-8.109, 3.341, 16.884], [-2.392, 0.595, 16.837], [-7.136, 0.606, 16.892], [-5.652, 3.262, 17.736], [-0.93, 3.209, 17.796], [-4.711, 0.735, 17.782], [-9.499, 0.757, 17.834], [-2.317, 4.791, 19.207], [-7.097, 4.774, 19.248], [-3.272, 2.288, 19.243], [-8.116, 2.31, 19.297], [-4.716, 4.962, 20.152], [-9.579, 4.948, 20.21], [-5.732, 2.174, 20.156], [-0.994, 2.194, 20.289], [-3.344, 3.337, 21.624], [-8.204, 3.337, 21.64], [-2.353, 0.646, 21.835], [-7.249, 0.801, 21.624]]}}], "run_times": ["structure search with the learned potential PET-MAD, 2 runs (144 atoms): 749 to 759 s each on 16 vCPUs (AMD EPYC).", "r²SCAN relaxation in our DFT code, 2 runs (144 atoms): 230 to 275 s each on 16 vCPUs (AMD EPYC).", "r²SCAN single point in our DFT code (144 atoms): 954 s on 16 vCPUs (AMD EPYC).", "r²SCAN single point in our DFT code (144 atoms): 250 s on 16 vCPUs (AMD EPYC)."]}